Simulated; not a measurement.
{"formula": "Na3Sc3ZrS8", "space_group": "R-3m", "property": "electric field gradients and quadrupole couplings", "method": {"name": "r²SCAN", "program": "dft", "known_error": "In our tests on 74 crystals, 83 quadrupole couplings of various elements lay typically 10% from the measured ones, and within 25% four times in five, though small ones can be far off."}, "notes": ["The gradients are for atoms at rest. Vzz is the tensor's principal value of largest size. A coupling is the size of eQVzz/h, for the isotope's tabulated quadrupole moment Q (Stone, IAEA, INDC(NDS)-0833, 2021). A site's number counts its element's sites in the structure's order.", "The remaining notes are on the crystal's structure and ground state.", "The gap in r²SCAN is typically 20 to 30% too narrow, by our tests."], "structure": {"cell": {"a": 7.475, "c": 19.931}, "sites": [["Na", "9d", 0.5, 0, 0.5], ["Sc", "9e", 0.5, 0, 0], ["Zr", "3a", 0, 0, 0], ["S", "6c", 0, 0, 0.2613], ["S", "18h", 0.1658, 0.8342, 0.0716]], "relaxed_in": "r²SCAN", "starting_structure": "a calculated one from the Alexandria database"}, "values": {"sites": {"Na": {"Vzz_1e21_V_per_m2": -0.31, "asymmetry": 0.41, "Vzz_axis": "at 43° to its shortest bond (to S)", "isotope": "23Na", "quadrupole_coupling_size_MHz": 0.783, "highest_NQR_line_MHz": 0.402}, "Sc": {"Vzz_1e21_V_per_m2": -0.138, "asymmetry": 0.56, "isotope": "45Sc", "quadrupole_coupling_size_MHz": 0.734, "highest_NQR_line_MHz": 0.152}, "Zr": {"Vzz_1e21_V_per_m2": 0.81, "asymmetry": 0.0, "isotope": "91Zr", "quadrupole_coupling_size_MHz": 3.47, "highest_NQR_line_MHz": 1.04}, "S1": {"Vzz_1e21_V_per_m2": 0.199, "asymmetry": 0.0, "isotope": "33S", "quadrupole_coupling_size_MHz": 0.333, "highest_NQR_line_MHz": 0.167}, "S2": {"Vzz_1e21_V_per_m2": -0.72, "asymmetry": 0.5, "isotope": "33S", "quadrupole_coupling_size_MHz": 1.2, "highest_NQR_line_MHz": 0.625}}}, "ground_state": {"method": "r²SCAN", "program": "dft", "energy_above_hull_meV_per_atom": 0, "magnetic_order": "none"}, "run_times": {"this_property": ["r²SCAN single point with electric field gradients (15 atoms, 5×5×5 k-mesh): 8 s on 4 vCPUs (Intel Xeon)."]}}